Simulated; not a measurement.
{"formula": "K3Mg2AsO6", "space_group": "C2/m", "property": "spin–orbit splittings at the band edges", "method": {"name": "r²SCAN with spin–orbit coupling", "program": "dft", "known_error": "In our tests on 11 semiconductors with no atom heavier than tellurium, r²SCAN's split-off energies were typically 5% under the measured ones (in Carrier and Wei, arXiv:cond-mat/0403409), while its gaps are usually too narrow, and its spin splittings have had only one test against measurement (Sakano et al., arXiv:1205.3005)."}, "notes": ["The bands, and so the gap, were made self-consistent with spin–orbit coupling, with no atom moved.", "The crystal has an inversion, which with time reversal keeps every level twofold, so no band's spins are split.", "Coordinates of k are in the reciprocal axes of the conventional cell.", "The remaining notes are on the crystal's structure and ground state.", "The gap in r²SCAN is typically 20 to 30% too narrow, by our tests."], "values": {"r²SCAN_gap_without_the_coupling_eV": 3.79, "r²SCAN_gap_with_the_coupling_eV": 3.79, "valence_top_at": "zone-boundary point k = (0, 1, 0.5)", "conduction_bottom_at": "Γ", "valence_spin_splitting_meV": 0, "valence_spin_splitting_coefficient_α_eV_Å": 0, "conduction_spin_splitting_meV": 0, "conduction_spin_splitting_coefficient_α_eV_Å": 0}, "structure": {"cell": {"a": 5.311, "b": 9.202, "c": 6.256, "beta": 106.4}, "sites": [["K", "2a", 0, 0, 0], ["K", "4g", 0, 0.3266, 0], ["As", "2d", 0, 0.5, 0.5], ["Mg", "4h", 0, 0.1664, 0.5], ["O", "4i", 0.2601, 0, 0.6733], ["O", "8j", 0.2065, 0.351, 0.6702]], "relaxed_in": "r²SCAN", "starting_structure": "a guess, made by putting other elements into a known structure and scaling its cell"}, "ground_state": {"method": "r²SCAN", "program": "dft", "energy_above_hull_meV_per_atom": 217, "magnetic_order": "none"}, "notes_on_the_results": {"notes": ["Without the coupling, neither edge is a threefold level that lies clear of the other bands, so no split-off energy is given."]}, "run_times": {"this_property": ["r²SCAN+SOC single point with band energies (12 atoms, 80 k-points, with a search for the band edges over many further k-points): 28 s on 16 vCPUs (Intel Xeon)."]}}